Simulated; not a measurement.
{"formula": "PdPt5B3", "space_group": "C2/m", "property": "relaxed structure and formation energy", "method": {"name": "r²SCAN", "program": "our DFT code", "known_error": "On alloys and other crystals with few anions or none in our tests, it missed measured formation enthalpies by 0.05 eV per atom and volumes by 1.5% on average. Its competing phases and elements may have used any of our builds. Put on one zero, their energies agreed within 0.13 meV per atom in nine of ten, but about one magnetic run in fifty ended in another state."}, "notes": ["A learned potential took the relaxation's first steps, and DFT finished it. No distortion of lower symmetry was looked for, except any that an order of spins or orbitals brings, so the crystal may be unstable against one.", "The values with spin–orbit coupling rest on a further run, with no atom moved. All the others leave it out. In our tests on six compounds, our DFT code and VASP differed by 0.01 eV per atom on average in the coupling's effect on the formation energy.", "The hull is built from a list of measured and predicted phases of these elements, in the same method. Most of those were relaxed by a learned potential and then loosely by DFT, which in a few left the potential's cell as it was.", "In our tests the cohesive energies of 22 transition metals missed by 0.4 eV per atom on average, and a compound carries its elements' errors in proportion.", "The states at the Fermi level are averaged over about 0.1 eV.", "A label such as Pt1 counts that element's sites, in the structure's order.", "The formation energy is relative to fcc Pd (ferromagnetic in r²SCAN, unlike the real metal; the moments lower that metal by about 10 meV per Pd atom), fcc Pt and α-rhombohedral B.", "Our list of phases has no other structure of this formula, so none was compared."], "values": {"formation_energy_eV_per_atom": -0.243, "energy_above_hull_meV_per_atom": 54, "cohesive_energy_eV_per_atom": 5.92, "band_gap_eV": 0.0, "states_at_fermi_level_per_eV_per_atom": 0.3, "unenhanced_sommerfeld_coefficient_mJ_per_K2_per_mol_of_atoms": 0.7, "density_g_per_cm3": 15.44, "volume_Å3_per_atom": 13.32, "magnetic_order": "none", "formation_energy_with_spin_orbit_eV_per_atom": -0.204, "band_gap_with_spin_orbit_eV": 0.0, "states_at_fermi_level_with_spin_orbit_per_eV_per_atom": 0.32, "dimensions_of_bonding": 3, "is_polar": false, "nearest_neighbours_Å": {"Pt–B": 2.09, "Pd–B": 2.15}, "neighbours": {"Pd": "3 B (1 at 2.15, 1 at 2.18 and 1 at 2.21 Å) and 9 Pt at 2.82 to 3.03 Å", "Pt1": "3 B (1 at 2.11 and 2 at 2.12 Å), 5 Pt (1 at 2.79, 2 at 2.97 and 2 at 3.04 Å) and 4 Pd (2 at 3.00 and 2 at 3.03 Å)", "Pt2": "3 B (2 at 2.09 and 1 at 2.14 Å), 1 Pd at 2.82 Å and 8 Pt at 2.97 to 3.04 Å", "Pt3": "3 B (1 at 2.12, 1 at 2.13 and 1 at 2.14 Å) and 5 Pt (1 at 2.83, 2 at 2.94 and 2 at 2.95 Å) [distorted PtB₃ trigonal plane]", "Pt4": "3 B (2 at 2.12 and 1 at 2.14 Å), 8 Pt at 2.79 to 3.19 Å and 2 Pd at 2.97 and 3.03 Å", "B1": "4 Pt (2 at 2.09 and 2 at 2.11 Å) and 2 Pd at 2.18 Å [BPt₄Pd₂ octahedron, angles 83 to 97°]", "B2": "6 Pt at 2.14 Å [BPt₆ octahedron, angles 81 to 99°]", "B3 and B4": "5 Pt at 2.09 to 2.14 Å and 1 Pd at 2.15 to 2.21 Å [BPt₅Pd octahedron, angles 82 to 101°]"}, "lowest_mixture_of_other_formulas": [{"formula": "PdPt3B2", "space_group": "Pm", "share_of_atoms": 0.667, "formation_energy_eV_per_atom": -0.302, "structure_is_from": "OQMD"}, {"formula": "Pt2B", "space_group": "Pnnm", "share_of_atoms": 0.333, "formation_energy_eV_per_atom": -0.285, "structure_is_by_analogy": true}], "energy_above_that_mixture_meV_per_atom": 54}, "structure": {"cell": {"a": 7.111, "b": 7.013, "c": 9.613, "beta": 90.58}, "sites": [["Pd", "4i", 0.2061, 0, 0.1689], ["Pt", "4g", 0, 0.3011, 0], ["Pt", "4i", 0.1901, 0, 0.8358], ["Pt", "4i", 0.1989, 0, 0.4972], ["Pt", "8j", 0.0161, 0.3013, 0.3321], ["B", "2a", 0, 0, 0], ["B", "2d", 0, 0.5, 0.5], ["B", "4i", 0.0061, 0, 0.6651], ["B", "4i", 0.4916, 0, 0.8341]], "relaxed_in": "r²SCAN", "before_relaxation": {"source": "a calculated one from the Alexandria database", "space_group": "C2/m", "cell": {"a": 7.172, "b": 7.082, "c": 9.65, "beta": 90.4}, "sites": [["Pd", "4i", 0.2059, 0, 0.1685], ["Pt", "4g", 0, 0.3006, 0], ["Pt", "4i", 0.1914, 0, 0.8353], ["Pt", "4i", 0.1995, 0, 0.4976], ["Pt", "8j", 0.0139, 0.3008, 0.3323], ["B", "2a", 0, 0, 0], ["B", "2d", 0, 0.5, 0.5], ["B", "4i", 0.0048, 0, 0.6652], ["B", "4i", 0.4915, 0, 0.8341]]}}, "notes_on_the_results": {"notes": ["No lower state came from starting with parallel spins."]}, "run_times": {"relaxation_and_ground_state": ["The learned potential PET-MAD, first guess at the structure, which DFT may not use (18 atoms): 12 s on 4 vCPUs (AMD EPYC).", "Our DFT code, r²SCAN single point, 2 runs (18 atoms): 29 s (48 k-points, spin-polarised) and 30 s (128 k-points, light settings) on 4 vCPUs (Intel Xeon).", "Our DFT code, r²SCAN single point, 3 runs (18 atoms): from 13 s (128 k-points, spin-polarised, light settings) to 21 s (384 k-points) on 16 vCPUs (Intel Xeon), summing to 50 s.", "Our DFT code, r²SCAN relaxation, 2 runs (18 atoms): 29 s (192 k-points, 6 steps) and 1.8 min (384 k-points, 4 steps) on 16 vCPUs (Intel Xeon).", "Our DFT code, r²SCAN single point with band energies (18 atoms, 192 k-points, bands at 287 k-points): 24 s on 16 vCPUs (AMD EPYC).", "Our DFT code, r²SCAN single point with density of states (18 atoms, 72 k-points, 576-point k-mesh for the density of states): 25 s on 16 vCPUs (Intel Xeon).", "Our DFT code, r²SCAN+SOC single point with density of states (18 atoms, 72 k-points, 576-point k-mesh for the density of states): 2.1 min on 16 vCPUs (Intel Xeon).", "Together these used 1.7 vCPU-hours."]}}